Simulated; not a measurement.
{"formula": "SrSi2O5", "space_group": "Cmce", "property": "Seebeck coefficient against doping and temperature", "of": {"carriers": "electrons"}, "method": {"name": "Boltzmann equation at a constant relaxation time, on r²SCAN's bands with spin–orbit coupling", "program": "The DFT code and BoltzTraP2 26.3.1", "known_error": "In our only tests with gaps over 1 eV in r²SCAN, on three oxides and TiCoSb, whose gaps reach 2.2 eV, it fell short of all 14 measured coefficients, typically by a third. Our checks add no k-points between the lines that a note describes, so a value can occasionally be off by several times what they show, above all where many bands cross near an edge, as in a supercell."}, "notes": ["Each mass is that of one parabolic band with as many electrons and the same conductivity or Seebeck coefficient.", "The values without an axis are for grains of all orientations side by side.", "While one sign of carrier conducts, the coefficient depends on how the relaxation time changes with energy, and not on its length. The second set of values has scattering in proportion to the density of states, which in doped crystals missed measurements by more, nearly always falling short, and sometimes had the wrong sign.", "The highest power factor is sought among the dopings of 10¹⁷ to 10²¹ per cm³ that give the coefficient the carriers' own sign, and leave the Fermi level within 0.5 eV of the gap.", "Doping only moves the Fermi level in the static crystal's bands, which is crude at 10²¹ per cm³. Phonon drag and polarons are left out, and whether the crystal can be so doped or so heated isn't calculated.", "The remaining notes are on the crystal's structure and ground state.", "The gap in r²SCAN is typically 20 to 30% too narrow, by our tests."], "caution": "The crystal's structure or ground state is in some doubt; see the notes after the results.", "values": {"net_doping_per_cm3": [1e+18, 1e+19, 1e+20, 1e+21], "seebeck_coefficient_microvolt_per_K": {"300 K": [-391, -201, -63, null], "600 K": [-482, -286, -116, null], "900 K": [-535, -339, -157, null]}, "seebeck_coefficient_with_scattering_by_density_of_states_microvolt_per_K": {"300 K": [-346, -161, -40, null], "600 K": [-434, -241, -81, null], "900 K": [-486, -290, -114, null]}, "seebeck_coefficient_by_axis_microvolt_per_K": {"a": {"300 K": [-391, -201, -63, null], "600 K": [-481, -286, -116, null], "900 K": [-535, -338, -157, null]}, "b": {"300 K": [-391, -201, -63, null], "600 K": [-482, -286, -116, null], "900 K": [-535, -339, -157, null]}, "c": {"300 K": [-390, -201, null, null], "600 K": [-482, -287, -118, null], "900 K": [-535, -339, -156, null]}}, "conductivity_over_relaxation_time_1e18_per_ohm_m_s": {"300 K": [0.062, 0.62, 5.9, null], "600 K": [0.061, 0.61, 5.9, null], "900 K": [0.06, 0.59, 5.8, null]}, "conductivity_over_relaxation_time_by_axis_1e18_per_ohm_m_s": {"a": {"300 K": [0.066, 0.66, 6.3, null], "600 K": [0.064, 0.64, 6.2, null], "900 K": [0.063, 0.63, 6.1, null]}, "b": {"300 K": [0.073, 0.72, 7.0, null], "600 K": [0.071, 0.71, 6.9, null], "900 K": [0.069, 0.69, 6.7, null]}, "c": {"300 K": [0.049, 0.48, 4.6, null], "600 K": [0.048, 0.47, 4.6, null], "900 K": [0.046, 0.46, 4.5, null]}}, "fermi_level_above_the_conduction_band_bottom_eV": {"300 K": [-0.05, 0.02, 0.17, null], "600 K": [-0.16, -0.03, 0.15, null], "900 K": [-0.29, -0.1, 0.13, null]}, "conductivity_mass_in_electron_masses": {"300 K": [0.45, 0.45, 0.47, null], "600 K": [0.46, 0.46, 0.48, null], "900 K": [0.47, 0.47, 0.49, null]}, "seebeck_mass_in_electron_masses": {"300 K": [0.45, 0.45, 0.46, null], "600 K": [0.46, 0.46, 0.47, null], "900 K": [0.46, 0.46, 0.47, null]}, "highest_power_factor_over_relaxation_time_1e10_W_per_m_K2_s": {"300 K": 2.8, "600 K": 8.0, "900 K": 14}, "doping_at_that_power_factor_per_cm3": {"300 K": 3e+19, "600 K": 8e+19, "900 K": 1e+20}, "seebeck_coefficient_at_that_power_factor_microvolt_per_K": {"300 K": -133, "600 K": -128, "900 K": -136}, "gap_of_these_bands_eV": 5.2}, "structure": {"cell": {"a": 5.242, "b": 9.29, "c": 13.467}, "sites": [["Sr", "8f", 0, 0.1591, 0.0836], ["Si", "8f", 0, 0.008, 0.6381], ["Si", "8f", 0, 0.1764, 0.8172], ["O", "8e", 0.25, 0.2515, 0.25], ["O", "8f", 0, 0.0144, 0.7569], ["O", "8f", 0, 0.1626, 0.3977], ["O", "16g", 0.2455, 0.0924, 0.9066]], "relaxed_in": "r²SCAN", "starting_structure": "a measured one from the Crystallography Open Database"}, "ground_state": {"method": "r²SCAN", "program": "dft", "energy_above_hull_meV_per_atom": 117, "magnetic_order": "none"}, "notes_on_the_results": {"notes": ["The bands have a gap of 5.20 eV, against a gap of 5.20 eV without spin–orbit coupling.", "The sums count the calculated bands' states within 1.2 eV of the band edges, with BoltzTraP2's limit on the Fermi function's argument (fd._FD_XMAX) set to 60. For the second set, our script finds the mean squared velocity at each energy in bins of 0.005 meV, on up to eight randomly shifted k-meshes.", "BoltzTraP2 interpolated the bands from 210 k-points that symmetry leaves distinct, and misses further points near the edges by about 1 meV. The crystal's lattice planes lie up to 13.5 Å apart, so each k-point near a band edge was put on a line of 12 across the zone, at right angles to those planes. As a check, the sums were repeated with lines of half as many, and with a Fourier series that is smoother from one line to the next, each time with other random shifts. That changes the given tables of Seebeck coefficients and conductivities by 5% or less, with a coefficient's size taken as at least 86 μV/K and at most 500. Any that it changes by over 5%, or doesn't give, is null, as is an axis's coefficient wherever its conductivity is. So is any mass or power factor that rests on one, or itself changes by over 10%, or whose best doping isn't settled.", "A Seebeck coefficient is also null where the Fermi level would lie over 0.5 eV beyond the gap, which wasn't calculated.", "The remaining notes are on the crystal's structure and ground state.", "Learned potentials relaxed some other structures of this formula and put them higher, and DFT didn't calculate them, so one may still be lower."]}, "run_times": {"this_property": ["r²SCAN+SOC single point with band energies, 4 runs (32 atoms, 30 k-points): from 28 s (bands at 15 k-points) to 1.9 min (bands at 129 k-points) on 16 vCPUs, summing to 4.3 min.", "BoltzTraP2, band interpolation and Boltzmann transport, 3 runs (32 atoms, 15 bands): from 14 s to 17 s (both of those: 210 irreducible k-points) on 4 vCPUs (AMD EPYC), summing to 47 s.", "Together these used 72 vCPU-minutes."]}}